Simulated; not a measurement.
{"formula": "La4Ni3O10", "space_group": "I4/mmm", "property": "surface energy and work function", "of": {"face": "(1 0 1)", "terminations": ["O, with NiO at 0.27 Å, O at 0.56 Å and La at 0.88 Å beneath it as cut", "NiO, with O at 0.26 Å, NiO at 0.53 Å, O at 0.83 Å and La at 1.15 Å beneath it as cut"]}, "method": {"name": "r²SCAN on a slab", "program": "dft", "known_error": "In our r²SCAN tests on four faces of Fe and Ni, work functions were 0.25 to 1.0 eV too low, and Fe's mean surface energy matched measurement; other magnets' are untested."}, "notes": ["The slab was started in the crystal's magnetic order, and no other was tried at the face.", "The surface stress is rough: in our test on one face of a metal, it went from 0.8 to 1.9 N/m with the mesh and the thickness.", "The moments are sizes, for each element's outermost atoms, however deep those lie. Each is within a sphere whose radius is about 0.4 of its atom's shortest bond, so a change in that bond at the face changes the value by that alone.", "The cut breaks 25.9 La–O (2.53 to 2.78 Å) and 7.4 Ni–O (1.91 Å) bonds per nm², for the two new faces together.", "The slab's two sides differ, so its energy and stress are their means, and any pair of numbers is in the order of the terminations.", "In r²SCAN+U (U = 2.4 eV on Ni) the crystal is a metal. Here it's relaxed and cut without the U, since our slabs can't be started from the orbitals that it fills with one. The slab's d or f electrons may still have settled in other orbitals than the crystal's, which isn't checked directly.", "The slab's atoms weren't shaken in DFT, so any distortion that orders the orbitals at the face may have been missed. In our tests with a U on six faces whose ions have a choice of orbitals, shaking lowered two surface energies, by 12 and 23%.", "The slab is bare and stoichiometric. A learned potential (PET-OMat) chose its cut and starting positions, from which r²SCAN relaxed it, with its middle held. A reconstruction may have been missed, and no other thickness was tried.", "The remaining notes are on the crystal's structure and ground state.", "A measured crystal that otherwise matches it is reported with a distortion to a lower symmetry, which the calculated one lacks.", "A real form can lie above another if it is made at high pressure or temperature. DFT can also misrank two forms, as r²SCAN puts rutile above anatase, and hcp Co above bcc.", "Without a U, r²SCAN can turn an insulating oxide or halide with moments into a metal.", "r²SCAN can give a metal moments that are too large, or that the real one lacks, and can choose the wrong order."], "caution": "The crystal's structure or ground state is in some doubt; see the notes after the results.", "values": {"mean_surface_energy_J_per_m2": 1.38, "work_function_eV": [4.22, 4.39], "mean_tensile_surface_stress_averaged_over_directions_N_per_m": 1.6, "outer_atoms_move_out_from_slab_middle_A": [{"O": -0.23}, {"Ni": -0.02, "O": -0.05}], "moment_within_spheres_of_topmost_atoms_μB": [{"Ni": 1.03}, {"Ni": 1.37}], "their_moment_within_spheres_in_the_crystal_μB": [{"Ni": 1.25}, {"Ni": 0.91}]}, "structure": {"cell": {"a": 3.83, "c": 27.941}, "sites": [["La", "4e", 0, 0, 0.3018], ["La", "4e", 0, 0, 0.433], ["Ni", "2a", 0, 0, 0], ["Ni", "4e", 0, 0, 0.1393], ["O", "4c", 0, 0.5, 0], ["O", "4e", 0, 0, 0.0681], ["O", "4e", 0, 0, 0.2163], ["O", "8g", 0, 0.5, 0.1389]], "relaxed_in": "r²SCAN", "starting_structure": "a calculated one from the Materials Project", "slab": {"atoms": 51, "thickness_A": 11.4, "surface_cell": {"a": 3.83, "b": 14.23, "gamma": 97.7}}}, "ground_state": {"method": "r²SCAN", "program": "dft", "energy_above_hull_meV_per_atom": 10, "magnetic_order": "ferrimagnetic", "kind_of_order_is_decided_in_this_method": false}, "notes_on_the_results": {"notes": ["Another cut of this face gives 1.39 J/m², as the mean of its two sides.", "The remaining notes are on the crystal's structure and ground state.", "The crystal lies 10 meV per atom above another structure of this formula, a measured one (COD 1521522) in space group Cmce.", "The magnetic order is undecided, since most of the net moment is that of Ni spins, alone or in chains or layers, on which the other spins' couplings largely cancel, and no order was obtained that differs only in that these alternate.", "The Ni ions lie on a symmetry axis and, by a rough count from the net moment, may have their d level partly filled, and no run started from a Jahn–Teller distortion that alternates from ion to ion. So r²SCAN could have missed a gap that needs such a distortion, or an order of the orbitals or charges.", "In its magnetic order, a distortion shifts atoms by up to 0.02 Å, which is averaged out in the structure that is given."]}, "run_times": {"this_property": ["The learned potential PET-OMat, first guess at the structure, which DFT may not use (17 atoms): 10 s on 4 vCPUs (Intel Xeon).", "The learned potential PET-OMat, screening and relaxations of candidate slabs, 5 runs: from 63 s (at most 96 atoms, 1 face) to 5.8 min (at most 96 atoms, 10 faces) on 16 vCPUs, summing to 12 min.", "r²SCAN relaxation in a fixed cell, 6 runs (spin-polarised, cell with vacuum): from 2.3 min (17 atoms, 100 k-points, 5 steps) to 54 min (51 atoms, 30 k-points, 11 steps) on 16 vCPUs (AMD EPYC), summing to 3.3 h.", "r²SCAN single point, 8 runs (spin-polarised): from 63 s (17 atoms, 225 k-points, cell with vacuum) to 38 min (51 atoms, 60 k-points, cell with vacuum) on 16 vCPUs, summing to 2.2 h.", "r²SCAN single point (51 atoms, 60 k-points, spin-polarised, cell with vacuum): 75 min on 32 vCPUs (Intel Xeon).", "r²SCAN single point, with its SCF unconverged (51 atoms, 60 k-points, spin-polarised, cell with vacuum): 61 min on 16 vCPUs (AMD EPYC).", "Together these used 147 vCPU-hours.", "These runs were for 6 cuts of its faces together."]}}